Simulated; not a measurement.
{"property": "XPS core-level shifts at a defect", "host": "Hf₀.₅Zr₀.₅O₂ in hafnia's polar orthorhombic form, with Hf and Zr in alternate (001) planes", "formula": "HfZrO4", "space_group": "Pc", "defect": "C on a site of O next to Sr on a site of Hf", "symbol": "C_O–Sr_Hf(-2)", "charge": -2, "series": ["Core-level shifts of C in Hf₀.₅Zr₀.₅O₂ in hafnia's polar orthorhombic form, with Hf and Zr in alternate (001) planes", "Core-level shifts of Sr in Hf₀.₅Zr₀.₅O₂ in hafnia's polar orthorhombic form, with Hf and Zr in alternate (001) planes", "Core-level shifts of the host's atoms around a guest on a site of O next to Sr on a site of Hf in Hf₀.₅Zr₀.₅O₂ in hafnia's polar orthorhombic form, with Hf and Zr in alternate (001) planes"], "method": "Every value is calculated by DFT, and not measured, in the plane-wave PAW program VASP 6.6.1. The cell has 144 sites, on a lattice from r²SCAN in our DFT code, with one mean-value k-point, a cutoff of 410 eV and the PAW files C, Hf_sv_GW, O, Sr_sv and Zr_sv. The start is the lowest state of this charge in an earlier search of many sites, shapes and spins, in r²SCAN and HSE06. Its relaxation is in the meta-GGA r²SCAN, as a closed shell. That state's bonds, charges and core levels are used to choose at most three atoms, within 5.5 Å of the defect. On that structure, r²SCAN, the screened hybrid HSE06 and the GGA PBEsol give each one's binding energy as the difference of two total energies (ΔSCF), without and with a whole core hole. Its electron leaves the cell, the valence electrons relax, and the atoms and the other core electrons are held. The hole has no spin, and there is no spin–orbit coupling. Such an energy holds a constant of the PAW file, so only its shift is given, from a reference in the same supercell. Our own code aligns each cell with the perfect one by its far atoms' core levels, and takes out the potential of a charged defect's images, as Kumagai and Oba's point charges (Phys. Rev. B 89, 195205) in the crystal's calculated static permittivity. Bader charges are from critic2, with the smooth valence density summed in the whole density's basins, so they can differ from all-electron ones. The warm-ups start from neutral atoms' density, which in a charged cell draws a harmless warning from VASP's mixer (BRMIX).", "definitions": "A positive shift is to a higher binding energy. It's that between two peaks of one sample, with one Fermi level, in the limit of few defects. A defect that moves the Fermi level also moves all the peaks together, which isn't counted. A charged defect's own potential is counted, with no screening by free carriers or by a nearby defect of the other sign. The initial-state part is from the Kohn–Sham core level in the ground state, and the screening part is the rest, which is negative where the electrons screen the hole better than at the reference. The final state is the one that an SCF with a closed shell reached, and there are no satellites, widths or intensities. Few atoms lie beside a dilute defect, so a shift doesn't show that its peak could be seen. A small v is a vacancy.", "lab_check": "This method missed its lab check, whose mark was a mean miss of 25%. On 36 shifts of a host's atom with one or two known bonds changed, r²SCAN's mean miss was 0.63 eV, or 56% of the measured shifts' mean size (59% in HSE06 and 52% in PBEsol). Of the 34 that were measured at 0.3 eV or more, it gave 33 the right sign and 1 almost no shift, but it gave the smaller shift of Si–H in silicon the wrong sign. All are lines of O, C, Si, Ge or As, so no metal's line was checked, and none was measured at a lone defect in a bulk crystal. They are of the same bond at a surface, at an interface or in a film, where its strain, screening and charge differ. Our shift was too large in 13 of the 14 where our defect was charged (mostly O–H), and too small in 15 of the 22 where it was neutral. On 6 shifts between two forms of a guest, mostly in heavily doped or implanted samples, r²SCAN's mean miss was 2.55 eV (89%), with every sign right. Most of that miss is from two shifts in SiO₂ between forms of opposite charge, which it made about 2.5 times too large.", "known_error": "In our tests in r²SCAN, a cell about twice as large moved 35 shifts at 16 charged defects by a mean 0.02 eV (1.5% of their mean size) and at most 0.08, and 12 shifts at 6 neutral ones by a mean 0.04 eV (6%) and at most 0.15, at a deep defect in silicon. A cutoff of 600 eV with harder PAW files for the light elements moved 20 shifts by a mean 0.01 eV (0.7%). Like atoms' core levels in the perfect cells differ by up to 0.04 eV, and mostly by under 0.01, so a shift of under 0.1 eV means little. Searching 61 defects again, with three times the random moves, found a lower state at 7 of their 183 stable charges (4%).", "notes": ["In our tests on a few gas molecules, this PAW file for Hf, with its frozen core, made Hf 4f shifts from the HfO₂ molecule's line about 0.3 eV (19%) larger than all-electron ΔSCF's in PySCF."], "lines": [{"line": "C 1s", "atom": "C1", "which": "the defect's own C", "neighbours_in_r²SCAN": "1 O at 1.56 Å, 2 Zr at 2.10 to 2.32 Å, 1 Hf at 2.11 Å and 1 Sr at 2.54 Å", "Bader_charge_in_r²SCAN_e": -0.95, "against": "the line of C_O(-2) in the same crystal", "shift_eV": {"r²SCAN": 2.27, "HSE06": 2.31, "PBEsol": 2.15}, "agreement_between_methods": "The three methods agree on the sign. They span 0.16 eV, or 7% of their mean size.", "parts_in_r²SCAN_eV": {"initial_state": 1.97, "screening": 0.3}, "alignment_and_images_included_in_r²SCAN_eV": -0.04, "reference_sites_in_r²SCAN": [{"neighbours": "2 Hf at 2.09 to 2.15 Å, 2 Zr at 2.10 to 2.13 Å and 3 O at 2.63 to 2.64 Å", "Bader_charge_e": -1.77}]}, {"line": "Sr 3d", "atom": "Sr2", "which": "the defect's own Sr", "neighbours_in_r²SCAN": "7 O at 2.32 to 2.89 Å and 1 C at 2.54 Å", "Bader_charge_in_r²SCAN_e": 1.57, "against": "the line of Sr_Hf(-2) in the same crystal", "shift_eV": {"r²SCAN": 0.24, "HSE06": 0.23, "PBEsol": 0.2}, "agreement_between_methods": "The three methods agree on the sign. They span 0.04 eV, or 18% of their mean size.", "parts_in_r²SCAN_eV": {"initial_state": 0.33, "screening": -0.09}, "alignment_and_images_included_in_r²SCAN_eV": 0.02, "reference_sites_in_r²SCAN": [{"neighbours": "8 O at 2.26 to 3.09 Å", "Bader_charge_e": 1.58}]}, {"line": "Hf 4f", "atom": "Hf5", "which": "the Hf whose bonds the defect changes most, or one of several such, which is on or near a site of its own, 2.1 Å from the nearest part of the defect", "neighbours_in_r²SCAN": "6 O at 2.03 to 2.27 Å and 1 C at 2.11 Å", "Bader_charge_in_r²SCAN_e": 2.48, "against": "the line of Hf in the perfect crystal", "shift_eV": {"r²SCAN": -1.21, "HSE06": -1.25, "PBEsol": -1.12}, "agreement_between_methods": "The three methods agree on the sign. They span 0.13 eV, or 11% of their mean size.", "parts_in_r²SCAN_eV": {"initial_state": -0.96, "screening": -0.25}, "alignment_and_images_included_in_r²SCAN_eV": -0.3, "reference_sites_in_r²SCAN": [{"neighbours": "7 O at 2.04 to 2.25 Å", "Bader_charge_e": 2.66}]}], "structure_in_r²SCAN": {"shape": "One C lies 0.74 Å from a 4-fold site of O, with 1 O at 1.56 Å, 2 Zr at 2.10 to 2.32 Å, 1 Hf at 2.11 Å and 1 Sr at 2.54 Å. One Sr lies on a 7-fold site of Hf, with 7 O at 2.32 to 2.89 Å and 1 C at 2.54 Å. Those two atoms are 2.54 Å apart. The site of O that holds C is of kind 1 of 4, which has 2 Hf at 2.12 to 2.24 Å and 2 Zr at 2.15 to 2.26 Å in the perfect crystal.", "largest_force_eV_per_Å": 0.02, "triplet_above_the_closed_shell_at_this_structure_and_k_point_eV": 2.24, "nearest_and_most_shifted_atoms": {"columns": "atom, x, y and z (Å from the defect's middle), Bader charge (e), and initial-state shift (eV; C 1s, Hf 4f, O 1s, Sr 3d and Zr 3d) from its own site in the perfect crystal, or for one of the defect's own atoms from its reference", "rows": ["C1 -0.724 -0.810 0.654 -0.95 +1.97", "Sr2 0.724 0.810 -0.654 +1.57 +0.33", "O3 -1.269 -2.209 1.096 -1.21 +1.26", "Zr4 0.782 -1.595 1.895 +2.47 -1.24", "Hf5 -1.862 -1.509 -0.981 +2.48 -0.96", "O6 -0.088 2.723 -1.675 -1.30 -0.79", "Zr7 -2.088 0.754 1.702 +2.55 -0.61", "O8 1.475 1.848 1.396 -1.30 -0.64", "O9 -0.827 -0.261 -2.209 -1.32 -0.45", "O10 2.294 -0.586 0.609 -1.33 -0.68", "O11 2.057 -0.663 -2.141 -1.35 -0.72", "O12 2.674 1.974 -1.670 -1.31 -0.60", "O13 -0.653 -0.081 3.127 -1.33 -0.52", "O14 -3.277 -0.558 0.377 -1.34 -0.33", "O15 -1.139 2.399 0.889 -1.35 -0.11", "O16 -0.078 -2.622 -1.640 -1.32 -0.36"]}, "references": {"C_O(-2)": "One C lies on a 4-fold site of O, with 2 Hf at 2.09 to 2.15 Å, 2 Zr at 2.10 to 2.13 Å and 3 O at 2.63 to 2.64 Å. The site of O that holds C is of kind 1 of 4, which has 2 Hf at 2.12 to 2.24 Å and 2 Zr at 2.15 to 2.26 Å in the perfect crystal.", "Sr_Hf(-2)": "One Sr lies on a 7-fold site of Hf, with 8 O at 2.26 to 3.09 Å."}, "primitive_cell_Å": ["0.0000 5.0511 0.0000", "-0.0077 0.0000 5.0781", "5.2654 0.0000 -0.0080"], "supercell_matrix": [[-2, 1, -1], [1, -2, -1], [-1, -2, 1]], "nearest_image_Å": 12.5}, "run_times": ["r²SCAN relaxation in VASP, with core levels and a triplet's single point, 3 runs (144 atoms): 993 to 1,451 s each on 16 vCPUs (AMD EPYC).", "r²SCAN relaxation of the perfect cell in VASP, with core levels (144 atoms): 748 s on 16 vCPUs (AMD EPYC).", "r²SCAN single point in VASP, and its Bader charges in critic2, 4 runs (144 atoms): 196 to 341 s each on 16 vCPUs (AMD EPYC).", "r²SCAN single points without a core hole and with each, in VASP, from a semilocal warm-up, 5 runs (144 atoms): 310 to 1,071 s each on 16 vCPUs (AMD EPYC, Intel Xeon).", "HSE06 single point without a core hole, in VASP, from a semilocal warm-up, 4 runs (144 atoms): 1,276 to 1,634 s each on 16 vCPUs (AMD EPYC).", "HSE06 single point with a core hole, in VASP, from a semilocal warm-up, 10 runs (144 atoms): 953 to 1,815 s each on 16 vCPUs (AMD EPYC, Intel Xeon).", "PBEsol single points without a core hole and with each, in VASP, from a semilocal warm-up, 5 runs (144 atoms): 208 to 523 s each on 16 vCPUs (AMD EPYC).", "PBEsol single point without a core hole, in VASP, from a semilocal warm-up (144 atoms): 122 s on 16 vCPUs (AMD EPYC)."]}